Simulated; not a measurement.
{"formula": "Ti3Au2", "space_group": "I4/mmm", "property": "magnetic moments under pressure", "method": {"name": "r²SCAN, from cells of slightly less and more volume with the shape and atoms relaxed, at 0 K", "program": "dft", "known_error": "In our tests of r²SCAN on three strongly magnetic metals, the net moment's fall with pressure was within 12% of the measured one in two of them, but three times too small in YFe₂, and in 29 crystals whose d ln m/d ln V was 1 or more, another meta-GGA found no magnetic order in half, and typically differed by a factor of two in the rest."}, "notes": ["The values leave out spin–orbit coupling.", "The remaining notes are on the crystal's structure and ground state.", "r²SCAN can give a metal moments that are too large, or that the real one lacks, and can choose the wrong order."], "structure": {"cell": {"a": 3.363, "c": 15.207}, "sites": [["Ti", "2a", 0, 0, 0], ["Ti", "4e", 0, 0, 0.3935], ["Au", "4e", 0, 0, 0.1948]], "relaxed_in": "r²SCAN", "starting_structure": "a calculated one from the Open Quantum Materials Database"}, "values": {"log_moment_slope_with_log_volume": 1.01, "hydrostatic_bulk_modulus_GPa": 139}, "ground_state": {"method": "r²SCAN", "program": "dft", "energy_above_hull_meV_per_atom": 66, "magnetic_order": "antiferromagnetic"}, "notes_on_the_results": {"notes": ["With 2% less and more volume (steps of 0.02 in ln V), and the shape and atoms relaxed, in the same magnetic order, the pressure changes by +2.92 and −2.66 GPa, which is a bulk modulus of 139 GPa. Each 1% of volume changes a by 0.34% and c by 0.31%.", "The integral of the spin density's size, which is 0.52 μB per atom, changes by −2.03% when squeezed and by +2.01% when stretched, so d ln m/d ln V is 1.01."]}, "run_times": {"this_property": ["r²SCAN relaxation in a fixed cell, 6 runs (10 atoms, 576 k-points, spin-polarised): from 26 s to 69 s (both of those: 2 steps) on 16 vCPUs (Intel Xeon), summing to 4.3 min."]}}